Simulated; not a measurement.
{"series": "Ions by the loss of Br from GeClₙBr2, in the gas", "what_changes": "the number of Cl ligands, n", "about": "These values are gathered from the members' own records, and the series may have further members that aren't given here. A pair of members is compared in the methods that have both. The methods disagree on it if two put it in opposite orders, each by more than any stated margin, and it's otherwise too close to tell if one is within that margin. Signs are counted likewise. A percentage is null where the mean size is within the margin. Agreement between methods doesn't show that they're right.", "quantities": [{"quantity": "the threshold at 0 K of dissociative attachment, with the electron on what is lost, in eV", "methods_and_checks": ["A threshold is the least energy that an electron has to bring for the parts at rest, with no barrier or resonance calculated, and a negative one means that the step gives out energy. Single points in PySCF, in a triple-zeta basis with diffuse functions (quadruple zeta for CCSD(T)), on ωB97X-D3(BJ) structures, with a shared spin–orbit shift and, unless the value is vertical, zero-point energy. A member may never have been made. Each ion has the lowest form that any start reached. Other isomers weren't searched for, and may lie lower. Thresholds of attachment aren't checked against measurements."], "members": [{"member": "e⁻ + GeBr2 → GeBr + Br⁻", "ωB97M-V": 0.11, "PBE0-D3(BJ)": 0.2, "r²SCAN-D4": 0.19, "B2GP-PLYP-D3(BJ)": 0.2, "CCSD(T)": 0.1}, {"member": "e⁻ + GeClBr2 → GeClBr + Br⁻", "ωB97M-V": -1.91, "PBE0-D3(BJ)": -1.7, "r²SCAN-D4": -1.67, "B2GP-PLYP-D3(BJ)": -1.79, "CCSD(T)": -1.89}, {"member": "e⁻ + GeCl2Br2 → GeCl2Br + Br⁻", "ωB97M-V": -0.18, "PBE0-D3(BJ)": -0.16, "r²SCAN-D4": -0.25, "B2GP-PLYP-D3(BJ)": -0.09, "CCSD(T)": -0.09}], "agreement": {"margin": 0.05, "all methods": {"on_each_member's_sign": {"agree": 3, "disagree": 0}, "on_each_pair's_order": {"agree": 3, "disagree": 0}}, "PBE0-D3(BJ) against ωB97M-V": {"on_each_member's_sign": {"agree": 3, "disagree": 0}, "on_each_pair's_order": {"agree": 3, "disagree": 0}, "mean_difference": 0.107, "mean_absolute_difference_as_percent_of_the_mean_size": 14.5, "mean_absolute_difference_in_changes_between_members_as_percent_of_their_mean_size": 9.4}, "r²SCAN-D4 against ωB97M-V": {"on_each_member's_sign": {"agree": 3, "disagree": 0}, "on_each_pair's_order": {"agree": 3, "disagree": 0}, "mean_difference": 0.0833, "mean_absolute_difference_as_percent_of_the_mean_size": 17.7, "mean_absolute_difference_in_changes_between_members_as_percent_of_their_mean_size": 15.3}, "B2GP-PLYP-D3(BJ) against ωB97M-V": {"on_each_member's_sign": {"agree": 3, "disagree": 0}, "on_each_pair's_order": {"agree": 3, "disagree": 0}, "mean_difference": 0.1, "mean_absolute_difference_as_percent_of_the_mean_size": 13.6, "mean_absolute_difference_in_changes_between_members_as_percent_of_their_mean_size": 1.5}, "CCSD(T) against ωB97M-V": {"on_each_member's_sign": {"agree": 3, "disagree": 0}, "on_each_pair's_order": {"agree": 3, "disagree": 0}, "mean_difference": 0.0333, "mean_absolute_difference_as_percent_of_the_mean_size": 5.5, "mean_absolute_difference_in_changes_between_members_as_percent_of_their_mean_size": 5.0}}}, {"quantity": "the threshold at 0 K of dissociative ionisation, in eV", "methods_and_checks": ["A threshold is the least energy that an electron has to bring for the parts at rest, with no barrier or resonance calculated, and a negative one means that the step gives out energy. Single points in PySCF, in a triple-zeta basis with diffuse functions (quadruple zeta for CCSD(T)), on ωB97X-D3(BJ) structures, with a shared spin–orbit shift and, unless the value is vertical, zero-point energy. A member may never have been made. Each ion has the lowest form that any start reached. Other isomers weren't searched for, and may lie lower. The check that follows covers only the members that are marked as within it. On 16 measured thresholds of dissociative ionisation (of halomethanes, three hydrides and three carbonyls), ωB97M-V is off by a mean of 0.25 eV (2.1%), which passes the limit of 3% that was set beforehand, as do its trends."], "members": [{"member": "e⁻ + GeBr2 → GeBr⁺ + Br + 2 e⁻", "ωB97M-V": 10.59, "PBE0-D3(BJ)": 10.8, "r²SCAN-D4": 10.91, "B2GP-PLYP-D3(BJ)": 10.69, "CCSD(T)": 10.67}, {"member": "e⁻ + GeClBr2 → GeClBr⁺ + Br + 2 e⁻", "ωB97M-V": 11.18, "PBE0-D3(BJ)": 11.33, "r²SCAN-D4": 11.39, "B2GP-PLYP-D3(BJ)": 11.26, "CCSD(T)": 11.26}, {"member": "e⁻ + GeCl2Br2 → GeCl2Br⁺ + Br + 2 e⁻", "ωB97M-V": 11.41, "PBE0-D3(BJ)": 11.49, "r²SCAN-D4": 11.53, "B2GP-PLYP-D3(BJ)": 11.46, "CCSD(T)": 11.47}], "agreement": {"margin": 0.05, "all methods": {"on_each_member's_sign": {"agree": 3, "disagree": 0}, "on_each_pair's_order": {"agree": 3, "disagree": 0}}, "PBE0-D3(BJ) against ωB97M-V": {"on_each_member's_sign": {"agree": 3, "disagree": 0}, "on_each_pair's_order": {"agree": 3, "disagree": 0}, "mean_difference": 0.147, "mean_absolute_difference_as_percent_of_the_mean_size": 1.3, "mean_absolute_difference_in_changes_between_members_as_percent_of_their_mean_size": 15.9}, "r²SCAN-D4 against ωB97M-V": {"on_each_member's_sign": {"agree": 3, "disagree": 0}, "on_each_pair's_order": {"agree": 3, "disagree": 0}, "mean_difference": 0.217, "mean_absolute_difference_as_percent_of_the_mean_size": 2.0, "mean_absolute_difference_in_changes_between_members_as_percent_of_their_mean_size": 24.4}, "B2GP-PLYP-D3(BJ) against ωB97M-V": {"on_each_member's_sign": {"agree": 3, "disagree": 0}, "on_each_pair's_order": {"agree": 3, "disagree": 0}, "mean_difference": 0.0767, "mean_absolute_difference_as_percent_of_the_mean_size": 0.7, "mean_absolute_difference_in_changes_between_members_as_percent_of_their_mean_size": 6.1}, "CCSD(T) against ωB97M-V": {"on_each_member's_sign": {"agree": 3, "disagree": 0}, "on_each_pair's_order": {"agree": 3, "disagree": 0}, "mean_difference": 0.0733, "mean_absolute_difference_as_percent_of_the_mean_size": 0.7, "mean_absolute_difference_in_changes_between_members_as_percent_of_their_mean_size": 2.4}}}, {"quantity": "the threshold at 0 K of dissociative attachment, with the electron on what remains, in eV", "methods_and_checks": ["A threshold is the least energy that an electron has to bring for the parts at rest, with no barrier or resonance calculated, and a negative one means that the step gives out energy. Single points in PySCF, in a triple-zeta basis with diffuse functions (quadruple zeta for CCSD(T)), on ωB97X-D3(BJ) structures, with a shared spin–orbit shift and, unless the value is vertical, zero-point energy. A member may never have been made. Each ion has the lowest form that any start reached. Other isomers weren't searched for, and may lie lower. Thresholds of attachment aren't checked against measurements."], "members": [{"member": "e⁻ + GeBr2 → GeBr⁻ + Br", "ωB97M-V": 2.02, "PBE0-D3(BJ)": 2.06, "r²SCAN-D4": 2.04, "B2GP-PLYP-D3(BJ)": 2.11, "CCSD(T)": 1.97}, {"member": "e⁻ + GeClBr2 → GeClBr⁻ + Br", "ωB97M-V": -0.2, "PBE0-D3(BJ)": -0.01, "r²SCAN-D4": 0.05, "B2GP-PLYP-D3(BJ)": -0.06, "CCSD(T)": -0.17}, {"member": "e⁻ + GeCl2Br2 → GeCl2Br⁻ + Br", "ωB97M-V": -0.82, "PBE0-D3(BJ)": -0.64, "r²SCAN-D4": -0.64, "B2GP-PLYP-D3(BJ)": -0.66, "CCSD(T)": -0.68}], "agreement": {"margin": 0.05, "all methods": {"on_each_member's_sign": {"agree": 2, "disagree": 0, "too_close_to_tell": 1}, "on_each_pair's_order": {"agree": 3, "disagree": 0}}, "PBE0-D3(BJ) against ωB97M-V": {"on_each_member's_sign": {"agree": 2, "disagree": 0, "too_close_to_tell": 1}, "on_each_pair's_order": {"agree": 3, "disagree": 0}, "mean_difference": 0.137, "mean_absolute_difference_as_percent_of_the_mean_size": 13.5, "mean_absolute_difference_in_changes_between_members_as_percent_of_their_mean_size": 5.3}, "r²SCAN-D4 against ωB97M-V": {"on_each_member's_sign": {"agree": 2, "disagree": 0, "too_close_to_tell": 1}, "on_each_pair's_order": {"agree": 3, "disagree": 0}, "mean_difference": 0.15, "mean_absolute_difference_as_percent_of_the_mean_size": 14.8, "mean_absolute_difference_in_changes_between_members_as_percent_of_their_mean_size": 8.1}, "B2GP-PLYP-D3(BJ) against ωB97M-V": {"on_each_member's_sign": {"agree": 3, "disagree": 0}, "on_each_pair's_order": {"agree": 3, "disagree": 0}, "mean_difference": 0.13, "mean_absolute_difference_as_percent_of_the_mean_size": 12.8, "mean_absolute_difference_in_changes_between_members_as_percent_of_their_mean_size": 2.5}, "CCSD(T) against ωB97M-V": {"on_each_member's_sign": {"agree": 3, "disagree": 0}, "on_each_pair's_order": {"agree": 3, "disagree": 0}, "mean_difference": 0.04, "mean_absolute_difference_as_percent_of_the_mean_size": 7.2, "mean_absolute_difference_in_changes_between_members_as_percent_of_their_mean_size": 6.7}}}]}